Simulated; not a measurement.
{"formula": "BiOF", "space_group": "P4/nmm", "property": "Seebeck coefficient against doping and temperature", "of": {"carriers": "electrons"}, "method": {"name": "Boltzmann equation at a constant relaxation time, on HSE06's bands with spin–orbit coupling, as our own script fitted them to its levels and r²SCAN's", "program": "The DFT code and BoltzTraP2 26.3.1"}, "notes": ["BoltzTraP2 interpolated the bands from 168 k-points that symmetry leaves distinct, and misses further points near the edges by about 1 meV.", "Each mass is that of one parabolic band with as many electrons and the same conductivity or Seebeck coefficient.", "The values without an axis are for grains of all orientations side by side.", "While one sign of carrier conducts, the coefficient depends on how the relaxation time changes with energy, and not on its length. The second set of values has scattering in proportion to the density of states, which in doped crystals missed measurements by more, nearly always falling short, and sometimes had the wrong sign.", "Doping only moves the Fermi level in the static crystal's bands, which is crude at 10²¹ per cm³. Phonon drag and polarons are left out, and whether the crystal can be so doped or so heated isn't calculated.", "The remaining notes are on the crystal's structure and ground state.", "With spin–orbit coupling a gap in r²SCAN is usually too narrow, so it needn't be nearer the real one than the gap without."], "caution": "Some of these results are doubtful; see the notes after them.", "values": {"net_doping_per_cm3": [1e+18, 1e+19, 1e+20, 1e+21], "seebeck_coefficient_microvolt_per_K": {"300 K": [-438, -244, -86, -20], "600 K": [-527, -330, -149, -50], "900 K": [-582, -385, -197, -81]}, "seebeck_coefficient_with_scattering_by_density_of_states_microvolt_per_K": {"300 K": [-389, -200, -57, 9], "600 K": [-478, -282, -107, 14], "900 K": [-527, -330, -144, 4]}, "seebeck_coefficient_by_axis_microvolt_per_K": {"a": {"300 K": [-437, -244, -86, -20], "600 K": [-526, -330, -149, -52], "900 K": [-582, -385, -197, -86]}, "c": {"300 K": [-439, -246, -87, -21], "600 K": [-529, -332, -151, -44], "900 K": [-583, -386, -198, -66]}}, "conductivity_over_relaxation_time_1e18_per_ohm_m_s": {"300 K": [0.044, 0.44, 4.3, 31], "600 K": [0.043, 0.43, 4.1, 30], "900 K": [0.04, 0.4, 3.9, 28]}, "conductivity_over_relaxation_time_by_axis_1e18_per_ohm_m_s": {"a": {"300 K": [0.052, 0.52, 5.0, 36], "600 K": [0.05, 0.5, 4.8, 35], "900 K": [0.047, 0.47, 4.6, 33]}, "c": {"300 K": [0.029, 0.29, 2.8, 22], "600 K": [0.028, 0.28, 2.7, 21], "900 K": [0.027, 0.27, 2.6, 18]}}, "fermi_level_above_the_conduction_band_bottom_eV": {"300 K": [-0.07, 0.0, 0.11, 0.48], "600 K": [-0.19, -0.06, 0.09, 0.46], "900 K": [-0.33, -0.15, 0.06, 0.42]}, "conductivity_mass_in_electron_masses": {"300 K": [0.64, 0.64, 0.66, 0.9], "600 K": [0.66, 0.66, 0.68, 0.94], "900 K": [0.7, 0.7, 0.72, 1.0]}, "seebeck_mass_in_electron_masses": {"300 K": [0.65, 0.65, 0.65, 0.67], "600 K": [0.65, 0.65, 0.65, 0.85], "900 K": [0.66, 0.66, 0.67, 0.95]}, "highest_power_factor_over_relaxation_time_1e10_W_per_m_K2_s": {"300 K": 3.4, "600 K": 9.2, "900 K": 18}, "doping_at_that_power_factor_per_cm3": {"300 K": 4e+19, "600 K": 1e+20, "900 K": 1e+21}, "seebeck_coefficient_at_that_power_factor_microvolt_per_K": {"300 K": -138, "600 K": -139, "900 K": -81}, "with_a_coefficient_of_at_least_100_microvolt_per_K": {"highest_power_factor_over_relaxation_time_1e10_W_per_m_K2_s": {"900 K": 17}, "doping_at_that_power_factor_per_cm3": {"900 K": 3e+20}, "seebeck_coefficient_at_that_power_factor_microvolt_per_K": {"900 K": -130}}, "gap_of_these_bands_eV": 4.04}, "structure": {"origin_choice": 2, "cell": {"a": 3.741, "c": 6.217}, "sites": [["Bi", "2c", 0.25, 0.25, 0.2077], ["O", "2a", 0.75, 0.25, 0], ["F", "2c", 0.25, 0.25, 0.6531]], "relaxed_in": "r²SCAN", "starting_structure": "a measured one from the Crystallography Open Database"}, "ground_state": {"method": "r²SCAN", "program": "dft", "energy_above_hull_meV_per_atom": 0, "magnetic_order": "none"}, "notes_on_the_results": {"notes": ["The bands are r²SCAN's, corrected by a fit to HSE06's own levels at 60 k-points. Near the edges the fit misses a point that is left out of it by about 1 meV, on average.", "The bands have a gap of 4.04 eV, against a gap of 3.30 eV in r²SCAN with spin–orbit coupling.", "Within 0.3 eV of their bottom, the conduction bands have minima at Z (one valley). Valleys with a barrier of under 15 meV between them count as one.", "The highest power factor is sought among the dopings of 10¹⁷ to 10²¹ per cm³ that give the coefficient the carriers' own sign, and leave the Fermi level within 0.5 eV of the gap. At 900 K it is still rising at one of those limits. At 900 K its coefficient is under 100 μV/K in size, so the carriers' own conduction of heat would leave a poor thermoelectric.", "The remaining notes are on the crystal's structure and ground state.", "Without spin–orbit coupling, a wide gap in r²SCAN of an oxide of Bi is typically within about 10% of the measured edge of absorption."], "on_the_method": {"known_error": "In our only tests with gaps over 1 eV in r²SCAN, on three oxides and TiCoSb, whose gaps reach 2.2 eV, it fell short of all 14 measured coefficients, typically by a third."}}, "run_times": {"this_property": ["r²SCAN+SOC single point with band energies, 5 runs (6 atoms, 100 k-points): from 8 s (bands at 4 k-points) to 16 s (bands at 50 k-points) on 4 vCPUs (AMD EPYC), summing to 57 s.", "r²SCAN+SOC single point with band energies (6 atoms, 100 k-points, bands at 99 k-points): 9 s on 16 vCPUs (AMD EPYC).", "Gaussian-process model of a hybrid's correction to the bands, 3 runs: 1 to 2 s each on 4 vCPUs (AMD EPYC), summing to 5 s.", "HSE06+SOC single point with band energies, 2 runs (6 atoms, 75 k-points, light settings): 42 s (bands at 20 k-points) and 50 s (bands at 28 k-points) on 16 vCPUs (AMD EPYC).", "BoltzTraP2, band interpolation and Boltzmann transport (6 atoms, 6 bands, 168 irreducible k-points): 5 s on 4 vCPUs (AMD EPYC).", "BoltzTraP2, band interpolation and search for valleys (6 atoms, 6 bands, 168 irreducible k-points): 3 s on 4 vCPUs (AMD EPYC).", "Together these used 32 vCPU-minutes."]}}